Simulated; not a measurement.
{"material": "amorphous SiO₂/largely crystalline HfO₂ with an oxide layer of 50% La and 50% Lu, at 10.9×10¹⁴ cations/cm²", "family": "thinner and thicker dipole layers between amorphous silica and largely crystalline hafnia", "design": {"dopant": "La", "codopant": "Lu", "share": 50, "cations": 12}, "added_cations_1e14_per_cm2": {"La": 5.44, "Lu": 5.44}, "method": "Learned potentials made this structure. NEP89 quenched the two films, and PET-MAD relaxed them, and then, with every mass set to 25 u, melted the middle of the stack at 5000 K, held it at 3200 K for 4.5 ps, cooled it to 1400 K in 9 ps and then to 100 K, and relaxed it. r²SCAN at 500 eV (PAW, Γ point, dipole correction) then relaxed it for up to 12 steps, towards 0.12 eV/Å. Atoms tagged 0 stayed where the potentials put them, and those tagged 2 moved as one body. The undoped stacks' and crystalline oxides' values were calculated beforehand in the DFT code, with the same PAW files. A threshold shift is the vacuum step of a blank, which is the same stack with a layer of HfO₂, less this stack's. The blank's layer has as many cations as this one. What HSE06 adds to the blank is taken from a blank with eight. No cell was tested for whether bonds still join the silica to the hafnia.", "check_against_measurements": "At this dose the method failed its check. With La, Al and Y, mean shifts from the blank were 0.37 V off, where predicting no shift gives 0.29, though the three came out in the measured order. From the stack with no layer, which wasn't the check's zero, they were 0.20 V off. The measured values were interpolated or scaled from other doses, and the other elements and quantities are unchecked at this one. Measured with La alone, in other stacks: −55 mV for each 10¹⁴/cm² (Suarez-Segovia et al., IEEE Electron Device Letters), and −0.35 V from a cap of unknown dose (Sato et al., VLSI Symposium 2008). No measured shift was compared for Lu.", "limits": "There is no silicon channel, gate metal or fixed charge, and the layer was put at the interface by hand. The potentials have no explicit long-range electrostatics. PET-MAD's energies favour large dipoles more than r²SCAN's do, so it probably exaggerates differences between layers. The slab's free faces can set its gap. The melt's height is fixed by an assumed volume for each oxide, which the added thickness mostly repeats.", "note": "This is one small glass. Its step scatters from glass to glass by 0.6 to 1.2 V, depending on the layer, so only the mean of many is a prediction. A state's shares are as the DFT code divides it among the atoms, and another division would give other shares.", "zero_of_the_shifts": "The blank only adds HfO₂ to HfO₂, which should shift nothing, yet its vacuum step lies 0.41 ± 0.05 V from that of the stack with no layer, for an unknown cause. So the zero of these shifts is unsure by about that much, and those from the blank were mostly more negative than the measured ones.", "threshold_shift_of_all_cells_V": {"mean": -0.626, "standard_error": 0.07, "cells": 127, "mean_from_the_stack_with_no_layer": -0.213}, "r2SCAN": {"vacuum_step_hafnia_less_silica_eV": -1.315, "slab_gap_eV": 3.919, "highest_filled_state_shares": {"O": 0.87, "Si": 0.01, "Hf": 0.0, "La": 0.05, "Lu": 0.07}, "lowest_empty_state_shares": {"O": 0.39, "Si": 0.0, "Hf": 0.61, "La": 0.0, "Lu": 0.0}, "threshold_shift_V": -0.372, "largest_force_left_eV_per_angstrom": 0.102, "dopants": {"La": {"effective_coordination_number": 5.59, "oxygen_bond_angstrom": 2.457, "share_of_its_oxygens_on_Si": 0.34, "share_of_its_oxygens_on_Hf": 0.48}, "Lu": {"effective_coordination_number": 5.03, "oxygen_bond_angstrom": 2.179, "share_of_its_oxygens_on_Si": 0.36, "share_of_its_oxygens_on_Hf": 0.43}}, "Si_O_Si_bridges": 42, "oxygens_on_one_Si": 12, "O_O_bonds": 0}, "structure_from_the_learned_potentials": {"cell_angstrom": [10.5, 10.5, 31.0], "elements": "O O O O O Si O Si O O O O Si O Si O Si O Si O O O O Si O Si Si Si O Si O O O Si O Si Si O Si Si O O Si O O Si O Si O O O O O O O Si Si O O O O Si O O O O O O Si O O Si O Hf O O O O Hf Hf O O Hf O O Hf O O Hf O Hf O O O O O Hf O Hf O O O O O O O Hf O O O Hf Hf Hf O O Hf O Hf Hf O O O Hf Hf Hf O O O O O O Hf Hf Hf O O Hf O O O O O O Hf O La O La O La O O O Lu La Lu O La O O Lu Lu Lu O O O O La O O Lu O O O", "tags": "000101110101011001100000000101101110000000101101110011000101111110111101122221211211221121212222121122221221211221121212221111222112111211111212111111111111111111111111111111", "positions_angstrom": [[1.98, 3.914, 8.076], [7.871, 2.614, 8.194], [5.545, 5.747, 6.698], [5.856, 8.224, 10.754], [4.013, 0.08, 6.118], [1.089, 1.598, 12.0], [3.467, 4.731, 10.832], [1.961, 4.564, 11.465], [9.98, 6.447, 5.316], [7.839, 4.526, 12.849], [4.756, 4.007, 8.466], [4.582, 0.511, 12.347], [0.583, 4.335, 8.806], [7.166, 10.012, 9.458], [3.23, 10.085, 12.314], [0.914, 9.46, 9.056], [7.845, 2.907, 6.579], [1.815, 3.07, 12.064], [2.021, 10.496, 9.643], [8.814, 4.104, 6.058], [8.344, 1.584, 5.744], [6.611, 7.559, 8.375], [1.002, 4.284, 5.662], [5.262, 9.753, 6.734], [1.362, 9.98, 6.542], [8.335, 0.04, 6.266], [10.143, 5.045, 6.157], [7.864, 0.06, 10.799], [5.351, 8.254, 6.111], [5.385, 6.57, 16.971], [10.142, 1.579, 12.616], [2.798, 0.661, 8.37], [0.12, 6.351, 14.997], [7.153, 7.826, 11.742], [2.045, 0.576, 12.878], [9.176, 7.733, 5.955], [5.084, 4.227, 6.896], [10.095, 8.07, 7.252], [2.203, 3.553, 6.488], [0.196, 9.522, 7.607], [6.27, 3.27, 6.328], [4.989, 9.603, 8.321], [5.579, 1.779, 12.096], [9.394, 0.018, 7.521], [5.094, 5.0, 17.408], [4.808, 4.063, 10.126], [2.123, 1.965, 6.183], [1.013, 5.196, 14.303], [8.125, 9.194, 11.685], [6.024, 4.944, 10.733], [6.756, 10.362, 6.605], [8.835, 9.25, 5.337], [3.609, 8.978, 13.398], [6.589, 7.383, 13.186], [10.26, 2.956, 8.978], [2.582, 0.539, 6.77], [6.294, 7.138, 6.828], [2.93, 9.706, 10.754], [7.734, 7.048, 6.147], [8.932, 1.124, 10.2], [8.344, 3.808, 10.455], [7.567, 4.948, 11.32], [3.936, 6.916, 16.217], [1.714, 5.562, 12.766], [1.271, 1.159, 10.454], [10.331, 5.324, 7.759], [5.009, 2.58, 10.792], [0.916, 4.938, 10.276], [8.804, 2.584, 9.504], [5.819, 2.406, 13.532], [3.7, 4.014, 6.08], [6.09, 8.825, 9.252], [8.723, 2.527, 22.027], [1.77, 7.457, 24.156], [5.267, 0.774, 25.684], [0.019, 1.087, 23.857], [5.266, 3.581, 25.622], [1.75, 5.006, 21.738], [8.77, 2.207, 24.151], [5.262, 1.581, 19.923], [8.706, 7.653, 22.033], [1.767, 0.774, 25.679], [3.488, 3.93, 21.546], [1.655, 10.268, 21.518], [5.271, 8.834, 25.63], [5.27, 7.458, 24.16], [3.251, 7.884, 19.991], [10.405, 1.489, 15.894], [3.52, 10.122, 25.255], [1.804, 7.663, 22.01], [0.021, 10.124, 25.253], [1.692, 6.656, 18.046], [3.519, 1.088, 23.864], [8.77, 6.021, 25.681], [5.264, 6.02, 25.683], [7.023, 8.866, 23.678], [10.395, 0.038, 17.224], [0.019, 6.34, 23.861], [8.528, 1.358, 20.314], [5.143, 5.137, 21.801], [1.768, 6.02, 25.677], [3.519, 6.341, 23.861], [1.766, 3.581, 25.616], [7.018, 6.342, 23.868], [1.814, 2.485, 22.001], [3.512, 3.61, 23.666], [0.016, 4.87, 25.246], [7.068, 2.788, 19.987], [0.019, 8.861, 23.675], [1.152, 9.073, 16.57], [1.924, 1.294, 20.244], [3.515, 4.871, 25.247], [5.268, 2.206, 24.154], [1.416, 3.544, 17.233], [9.064, 9.05, 17.033], [7.02, 10.124, 25.259], [5.245, 2.54, 21.921], [1.768, 2.206, 24.148], [8.775, 6.405, 19.945], [1.772, 8.832, 25.625], [8.768, 3.582, 25.62], [0.014, 3.612, 23.663], [1.644, 6.404, 20.186], [5.116, 6.552, 20.191], [7.246, 8.998, 21.46], [10.494, 2.254, 20.114], [7.017, 3.615, 23.668], [7.019, 1.092, 23.87], [8.771, 8.833, 25.633], [5.503, 5.073, 14.616], [1.395, 0.304, 18.591], [7.017, 4.871, 25.252], [6.958, 4.065, 21.566], [3.32, 9.08, 21.564], [6.85, 5.528, 20.022], [8.774, 0.775, 25.681], [0.016, 3.799, 21.52], [5.552, 1.462, 18.023], [5.255, 7.449, 18.358], [8.8, 5.0, 21.542], [8.895, 10.268, 21.45], [3.528, 8.864, 23.674], [0.136, 4.961, 19.809], [8.77, 7.46, 24.161], [2.426, 4.878, 15.114], [9.69, 3.669, 17.672], [9.075, 5.928, 17.991], [5.709, 3.028, 16.098], [7.007, 1.061, 11.754], [4.159, 6.607, 13.863], [5.293, 8.039, 21.735], [0.222, 3.795, 14.31], [3.846, 0.099, 20.288], [10.492, 8.919, 21.57], [8.54, 2.324, 14.022], [1.711, 2.561, 15.377], [3.478, 5.336, 19.802], [6.874, 9.844, 17.433], [6.708, 7.031, 16.205], [6.684, 0.161, 20.335], [10.382, 7.335, 16.905], [4.914, 0.247, 14.703], [7.447, 5.734, 14.628], [8.883, 1.024, 18.349], [7.526, 8.065, 19.769], [3.699, 1.781, 15.46], [3.427, 2.659, 19.908], [3.107, 8.927, 17.706], [6.84, 0.805, 15.486], [4.824, 9.559, 16.391], [2.879, 5.122, 17.301], [10.49, 7.625, 19.894], [8.002, 3.865, 15.771], [7.979, 6.534, 11.129]]}, "structure_after_r2SCAN": {"cell_angstrom": [10.5, 10.5, 31.0], "elements": "O O O O O Si O Si O O O O Si O Si O Si O Si O O O O Si O Si Si Si O Si O O O Si O Si Si O Si Si O O Si O O Si O Si O O O O O O O Si Si O O O O Si O O O O O O Si O O Si O Hf O O O O Hf Hf O O Hf O O Hf O O Hf O Hf O O O O O Hf O Hf O O O O O O O Hf O O O Hf Hf Hf O O Hf O Hf Hf O O O Hf Hf Hf O O O O O O Hf Hf Hf O O Hf O O O O O O Hf O La O La O La O O O Lu La Lu O La O O Lu Lu Lu O O O O La O O Lu O O O", "tags": "000101110101011001100000000101101110000000101101110011000101111110111101122221211211221121212222121122221221211221121212221111222112111211111212111111111111111111111111111111", "positions_angstrom": [[1.98, 3.914, 8.076], [7.871, 2.614, 8.194], [5.545, 5.747, 6.698], [5.889, 8.304, 10.735], [4.013, 0.08, 6.118], [1.104, 1.697, 11.96], [3.474, 4.822, 10.788], [1.969, 4.655, 11.414], [9.98, 6.447, 5.316], [7.862, 4.707, 12.798], [4.756, 4.007, 8.466], [4.541, 0.638, 12.258], [0.583, 4.335, 8.806], [7.226, 10.014, 9.362], [3.216, 10.176, 12.274], [0.914, 9.46, 9.056], [7.845, 2.907, 6.579], [1.856, 3.17, 12.051], [2.002, 10.522, 9.638], [8.814, 4.104, 6.058], [8.344, 1.584, 5.744], [6.611, 7.559, 8.375], [1.002, 4.284, 5.662], [5.262, 9.753, 6.734], [1.362, 9.98, 6.542], [8.335, 0.04, 6.266], [10.143, 5.045, 6.157], [7.89, 0.085, 10.713], [5.351, 8.254, 6.111], [5.329, 6.915, 16.77], [10.151, 1.725, 12.55], [2.798, 0.661, 8.37], [-0.016, 6.652, 14.732], [7.233, 7.898, 11.649], [2.032, 0.656, 12.835], [9.176, 7.733, 5.955], [5.084, 4.227, 6.896], [10.095, 8.07, 7.252], [2.203, 3.553, 6.488], [0.196, 9.522, 7.607], [6.27, 3.27, 6.328], [4.989, 9.603, 8.321], [5.584, 1.853, 11.949], [9.394, 0.018, 7.521], [5.036, 5.361, 17.263], [4.808, 4.135, 10.095], [2.123, 1.965, 6.183], [0.938, 5.492, 14.124], [8.217, 9.239, 11.588], [6.021, 5.021, 10.701], [6.756, 10.362, 6.605], [8.835, 9.25, 5.337], [3.633, 9.103, 13.368], [6.697, 7.505, 13.099], [10.26, 2.956, 8.978], [2.582, 0.539, 6.77], [6.294, 7.138, 6.828], [2.909, 9.727, 10.739], [7.734, 7.048, 6.147], [8.96, 1.156, 10.172], [8.324, 3.842, 10.441], [7.573, 5.039, 11.258], [3.898, 7.225, 15.979], [1.692, 5.756, 12.608], [1.294, 1.23, 10.42], [10.331, 5.324, 7.759], [5.002, 2.629, 10.66], [0.897, 4.978, 10.246], [8.802, 2.616, 9.502], [5.845, 2.572, 13.333], [3.7, 4.014, 6.08], [6.118, 8.851, 9.221], [8.594, 3.109, 21.732], [1.631, 8.073, 23.851], [5.128, 1.39, 25.379], [-0.12, 1.703, 23.552], [5.127, 4.197, 25.316], [1.618, 5.58, 21.473], [8.631, 2.823, 23.846], [5.136, 2.131, 19.655], [8.586, 8.224, 21.74], [1.628, 1.39, 25.374], [3.347, 4.485, 21.242], [1.514, 10.841, 21.218], [5.132, 9.45, 25.325], [5.131, 8.074, 23.855], [3.13, 8.428, 19.707], [10.336, 1.88, 15.717], [3.381, 10.739, 24.95], [1.662, 8.239, 21.709], [-0.118, 10.741, 24.948], [1.592, 7.092, 17.758], [3.38, 1.704, 23.558], [8.631, 6.638, 25.376], [5.126, 6.636, 25.378], [6.884, 9.482, 23.373], [10.295, 0.414, 17.015], [-0.12, 6.956, 23.556], [8.388, 1.895, 20.052], [5.003, 5.695, 21.525], [1.629, 6.637, 25.372], [3.38, 6.957, 23.556], [1.627, 4.197, 25.311], [6.88, 6.958, 23.563], [1.688, 3.054, 21.685], [3.374, 4.227, 23.361], [-0.122, 5.486, 24.941], [6.953, 3.344, 19.688], [-0.12, 9.477, 23.37], [1.04, 9.499, 16.258], [1.804, 1.838, 19.922], [3.376, 5.487, 24.942], [5.129, 2.823, 23.849], [1.42, 3.862, 17.095], [8.976, 9.426, 16.82], [6.882, 10.74, 24.954], [5.116, 3.119, 21.635], [1.629, 2.822, 23.843], [8.651, 6.934, 19.601], [1.633, 9.448, 25.32], [8.629, 4.199, 25.315], [-0.125, 4.228, 23.358], [1.508, 6.952, 19.909], [4.965, 7.097, 19.962], [7.125, 9.549, 21.175], [10.359, 2.803, 19.807], [6.878, 4.231, 23.363], [6.88, 1.708, 23.565], [8.632, 9.449, 25.328], [5.553, 5.322, 14.491], [1.283, 0.717, 18.357], [6.878, 5.488, 24.947], [6.839, 4.636, 21.258], [3.181, 9.652, 21.263], [6.721, 6.11, 19.767], [8.635, 1.391, 25.376], [-0.105, 4.356, 21.218], [5.459, 1.895, 17.792], [5.151, 7.865, 18.107], [8.686, 5.565, 21.216], [8.767, 10.83, 21.192], [3.389, 9.481, 23.369], [0.037, 5.505, 19.53], [8.631, 8.076, 23.856], [2.334, 5.227, 14.975], [9.655, 4.05, 17.447], [8.97, 6.369, 17.696], [5.678, 3.383, 15.939], [6.96, 1.052, 11.623], [4.17, 6.769, 13.654], [5.161, 8.612, 21.465], [0.168, 4.087, 14.153], [3.73, 0.672, 20.051], [10.363, 9.478, 21.25], [8.529, 2.525, 13.935], [1.697, 2.895, 15.22], [3.334, 5.869, 19.539], [6.818, 10.198, 17.328], [6.678, 7.335, 16.04], [6.546, 0.715, 20.112], [10.305, 7.741, 16.603], [4.92, 0.586, 14.563], [7.529, 6.01, 14.556], [8.791, 1.42, 18.138], [7.421, 8.642, 19.465], [3.676, 2.136, 15.265], [3.309, 3.215, 19.593], [3.006, 9.282, 17.375], [6.848, 1.126, 15.346], [4.797, 9.916, 16.241], [2.817, 5.495, 17.169], [10.363, 8.178, 19.563], [8.008, 4.139, 15.686], [8.01, 6.606, 10.986]]}, "run_times": ["melt and quench of 2 cells with the learned potential PET-MAD, 64 runs (174 atoms): 2,757 to 5,370 s each on 4 vCPUs (AMD EPYC, Intel Xeon).", "r²SCAN relaxation, 128 runs (174 atoms): 119 to 1,285 s each on 16 vCPUs (AMD EPYC, Intel Xeon).", "HSE06 single point, 3 runs (174 atoms): 583 to 1,109 s each on 16 vCPUs (AMD EPYC, Intel Xeon)."]}